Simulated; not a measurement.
{"formula": "CdZn3S4", "space_group": "P-43m", "property": "point defect", "of": {"defect": "S on Zn's site"}, "method": {"name": "HSE06 supercell at one k-point, with the atoms held where r²SCAN left them after a search in PBEsol, and corrected for its size", "program": "VASP 6.6.1, with our DFT code for the band gap and the permittivities, and pydefect 0.10.1 for the correction", "known_error": "This sort of defect wasn't checked systematically, but donors' levels deeper than 0.1 eV were 0.3 eV from measured ones on average, and anion vacancies' 0.5 eV."}, "notes": ["VASP then ran HSE06 on six of the defect's structures and on the perfect cell, with the atoms held. Those are the states that were stable in r²SCAN or might become so, and the hybrid hasn't tested any other charge. The valence-band top is the perfect cell's highest level, moved by r²SCAN's step from its k-point to the true top, and the gap of 2.9 eV is HSE06's by our DFT code.", "Only the nearest neighbours are listed, so longer bonds may be left out.", "The remaining notes are on the crystal's structure and ground state.", "The gap in r²SCAN is typically 20 to 30% too narrow, by our tests."], "caution": "Some of these results are doubtful; see the notes after them.", "structure": {"cell": {"a": 5.511}, "sites": [["Cd", "1a", 0, 0, 0], ["Zn", "3c", 0, 0.5, 0.5], ["S", "4e", 0.2625, 0.2625, 0.2625]], "relaxed_in": "r²SCAN", "starting_structure": "a calculated one from the Materials Project"}, "values": {"host_band_gap_eV": 2.94, "stable_charges": [1, 0, -2], "further_charges_may_be_stable": true, "transition_levels": [{"charges": "+1/0", "above_valence_band_eV": 0.61, "below_conduction_band_eV": 2.33}, {"charges": "0/-2", "above_valence_band_eV": 2.23, "below_conduction_band_eV": 0.71}]}, "ground_state": {"method": "r²SCAN", "program": "our DFT code", "energy_above_hull_meV_per_atom": 18, "magnetic_order": "none"}, "notes_on_the_results": {"notes": ["Charges from +4 to −2 were calculated, in a supercell of 48 atoms whose images lie 9.5 Å apart. There, at one mean-value k-point, away from Γ, VASP relaxed 25 defect structures with PBEsol, and then, with r²SCAN, the best at each charge that the defect held. A relaxation stops, often at its first step in the second functional, once it is predicted to gain under 4 meV more in the first or 8 meV in the second, and that gain is counted. One that runs out of steps may have up to 50 meV left. The size correction (after Kumagai and Oba) uses a static permittivity of 8.8.", "As the Fermi level rises through the gap, the defect's charge goes from +1 to 0, then −2. (+1/0) lies 0.61 eV above the valence-band top and 2.33 eV below the conduction-band bottom. (0/−2) lies 2.23 eV above the valence-band top and 0.71 eV below the conduction-band bottom. It takes more than one electron at once, but there the charge −1 lies 0.01 eV higher, so near that a negative U isn't shown.", "Counting from the valence-band top, the study from r²SCAN's energies, in the same gap, has (+2/+1) at 0.06 eV; (+1/0) at 0.72 eV; (0/−1) at 2.07 eV; (−1/−2) at 2.23 eV.", "At a charge of +1, with one unpaired electron and 78% of the atoms' spin on three S, it has 2 S at 2.10 Å, where Zn had 4 S at 2.35 Å (of which 2 S are now 2.94 Å away), and lies 0.6 Å off the site. At a charge of 0, it has 2 S at 2.14 Å, where Zn had 4 S at 2.35 Å (of which 2 S are now 2.85 to 3.28 Å away), and lies 0.9 Å off the site. At a charge of −2, it has 1 S at 2.13 Å and 1 Cd at 2.55 Å, where Zn had 4 S at 2.35 Å (of which 3 S are now 2.87 to 3.35 Å away), and lies 1.5 Å off the site, and one S atom has moved 0.9 Å away from the defect's site.", "HSE06 often makes so wide a gap too narrow, by a few tenths of an eV or, in the widest, by over 2 eV, so levels may lie further from one edge or both than is given, and one just inside the true gap may be missed."]}, "run_times": {"this_property": ["Our DFT code, r²SCAN single point (8 atoms, 54 k-points): 9 s on 4 vCPUs (Intel Xeon).", "Our DFT code, HSE06 single point with band energies (8 atoms, 54 k-points, bands at 1 k-point): 18 s on 16 vCPUs (AMD EPYC).", "Our DFT code, r²SCAN single point with band energies (8 atoms, 108 k-points, bands at 4 k-points): 9 s on 4 vCPUs (AMD EPYC).", "Our DFT code, r²SCAN DFPT Γ-point phonons, permittivity and Born charges with their ground state (8 atoms, 5×5×5 k-mesh, further k-points of its own for the field's response): 16 s on 16 vCPUs (AMD EPYC).", "pydefect, finite-size charge corrections, 31 runs: 2 to 3 s each on 4 vCPUs, summing to 63 s.", "Its runs, timed or not, include those on the perfect crystal, and the semilocal search for the defect's structures."]}}